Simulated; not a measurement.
{"formula": "Fe2PdO", "space_group": "Cm", "property": "orbital make-up of the electronic states", "method": {"name": "r²SCAN, with Löwdin's projections of the states", "program": "our DFT code", "known_error": "In our tests on 61 crystals, our DFT code and VASP agreed within 0.05 eV on a centre and 1 point on a share nine times in ten, but another choice of orbitals often changes a share by 10 to 60% of itself, and typically moves a centre by 0.1 eV, or by 0.3 for an early metal's d and 0.7 for a metal's p."}, "notes": ["Our DFT code projects the states on free atoms' orbitals, made orthogonal by Löwdin's method, and our own script averages over energy, so counts and shares are approximate.", "A shell's centre is the mean energy of the middle 80% of its filled states, over all its element's atoms, and its marks are the means around their 10% and 90% points. Its count includes its share of the bonds, so a formally empty shell has one too.", "What a shell has below the lowest energy that is counted, as in the 2s bands of N, O and F, is left out, so its count can be short.", "Energies are from the Fermi level, and states are counted down to −12 eV. A shell may have gaps between its marks, so its centre is a mean and needn't be a level. Weight in a distant band can pull a mark far out, and the centre too.", "Densities of states are of both spins, and are converged to about 5%, except beside narrow peaks and in dips. Those at the Fermi level are averaged over about 0.1 eV, so beside a steep edge they take in its tail.", "The rest of the states lies in shells that aren't named, such as most elements' outer s, or in no orbital, as between the atoms. Most metals' empty p shells aren't projected on, so their neighbours' counts and shares take in part of that weight.", "The remaining notes are on the crystal's structure and ground state.", "r²SCAN can give a metal moments that are too large, or that the real one lacks, and can choose the wrong order."], "structure": {"cell": {"a": 9.09, "b": 5.246, "c": 5.16, "beta": 122.25}, "sites": [["Fe", "2a", 0, 0, 0], ["Fe", "2a", 0.2282, 0, 0.701], ["Fe", "4b", 0.361, 0.2357, 0.4336], ["Pd", "2a", 0.5563, 0, 0.9861], ["Pd", "2a", 0.6737, 0, 0.5992], ["O", "2a", 0.236, 0, 0.0906], ["O", "2a", 0.9848, 0, 0.3524]], "relaxed_in": "r²SCAN", "starting_structure": "a calculated one from the Alexandria database"}, "values": {"filled_shells": {"Fe 3d": {"electrons_per_atom": 6.4, "centre_eV": -3.52, "lower_mark_eV": -6.2, "upper_mark_eV": -0.9}, "Pd 4d": {"electrons_per_atom": 9.4, "centre_eV": -2.92, "lower_mark_eV": -4.6, "upper_mark_eV": -1.4}, "O 2p": {"electrons_per_atom": 5.1, "centre_eV": -6.18, "lower_mark_eV": -7.6, "upper_mark_eV": -2.3}}, "states_at_the_fermi_level_per_eV_per_atom": 0.4, "mean_states_per_eV_per_atom_in_ranges_from_the_fermi_level": {"−1.5 to 0 eV": 0.61, "−0.3 to 0 eV": 0.49, "0 to 0.3 eV": 0.34, "0 to 1.5 eV": 0.83}, "shares_at_the_fermi_level_percent": {"Fe 3d": 58, "Pd 4d": 14, "O 2p": 5, "the rest": 23}, "states_at_the_fermi_level_per_eV_per_atom_of_its_element": {"Fe 3d": 0.47, "Pd 4d": 0.22, "O 2p": 0.089}}, "ground_state": {"method": "r²SCAN", "program": "our DFT code", "energy_above_hull_meV_per_atom": 306, "magnetic_order": "antiferromagnetic"}, "notes_on_the_results": {"notes": ["Within 1.5 eV of the Fermi level the density of states, per eV and atom and averaged over about 0.1 eV, is highest (1.22) at the upper end of that range. Within 1.5 eV of the Fermi level it is lowest (0.30) at +0.15 eV.", "The remaining notes are on the crystal's structure and ground state.", "The crystal's relaxation began in space group I-42d with 8 atoms in the primitive cell, and didn't keep that symmetry."]}, "run_times": {"this_property": ["Our DFT code, r²SCAN single point with density of states (16 atoms, 256 k-points, 1,800-point k-mesh for the density of states, spin-polarised): 6.4 min on 16 vCPUs (Intel Xeon)."]}}